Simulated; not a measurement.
{"formula": "KYCuSe3", "space_group": "P2_1/m", "property": "band gap", "method": {"name": "HSE06, without phonons or spin–orbit coupling", "program": "dft", "known_error": "In our tests HSE06 closed several narrow gaps, of up to 0.3 eV, and an optical one of 0.75 eV. A zero can also be false where the real crystal has a lower symmetry."}, "notes": ["The calculation keeps the crystal's symmetry, so it could miss a gap that needs orbitals or charges to order, or atoms to pair."], "values": {"band_gap_eV": 0.0}, "structure": {"cell": {"a": 8.926, "b": 4.038, "c": 9.383, "beta": 107.28}, "sites": [["K", "2e", 0.2027, 0.25, 0.239], ["Y", "2e", 0.6751, 0.25, 0.1436], ["Cu", "2e", 0.083, 0.25, 0.6004], ["Se", "2e", 0.1044, 0.25, 0.8625], ["Se", "2e", 0.5394, 0.25, 0.8292], ["Se", "2e", 0.8054, 0.25, 0.4692]], "relaxed_in": "r²SCAN+rVV10", "starting_structure": "a calculated one from the Alexandria database"}, "ground_state": {"method": "r²SCAN+rVV10", "program": "dft", "energy_above_hull_meV_per_atom": 69, "band_gap_eV": 0.0, "magnetic_order": "none"}, "run_times": {"this_property": ["HSE06 single point with band energies (12 atoms, 48 k-points, bands at 7 k-points): 37 s on 16 vCPUs (Intel Xeon).", "HSE06 single point (12 atoms, 48 k-points): 44 s on 16 vCPUs (Intel Xeon).", "Together these used 22 vCPU-minutes."]}}